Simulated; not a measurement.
{"formula": "YbMgNiH4", "space_group": "P2_13", "property": "relaxed structure and formation energy", "method": {"name": "r²SCAN", "program": "our DFT code", "known_error": "On compounds other than oxides and halides in our tests, it missed measured formation enthalpies by 0.06 eV per atom and volumes by 1.6% on average."}, "notes": ["The values with spin–orbit coupling rest on a further run, with no atom moved. All the others leave it out. In our tests on six compounds, our DFT code and VASP differed by 0.01 eV per atom on average in the coupling's effect on the formation energy.", "The hull is built from a list of measured and predicted phases of these elements, in the same method. Most of those were relaxed by a learned potential and then loosely by DFT, which in a few left the potential's cell as it was.", "In our tests the cohesive energies of 22 transition metals missed by 0.4 eV per atom on average, and a compound carries its elements' errors in proportion.", "The formation energy leaves out zero-point energy, which matters with so much hydrogen.", "A label such as H1 counts that element's sites, in the structure's order.", "Our list of phases has no other structure of this formula, so none was compared.", "r²SCAN binds trivalent Yb too weakly, by about 0.6 eV for each Yb atom beyond its usual error, and divalent YbCl₂ by 0.4, in our tests against measurement.", "With spin–orbit coupling a gap in r²SCAN is usually too narrow, so it needn't be nearer the real one than the gap without."], "structure": {"cell": {"a": 6.608}, "sites": [["Yb", "4a", 0.3501, 0.3501, 0.3501], ["Mg", "4a", 0.6585, 0.6585, 0.6585], ["Ni", "4a", 0.0444, 0.0444, 0.0444], ["H", "4a", 0.9069, 0.9069, 0.9069], ["H", "12b", 0.0604, 0.5584, 0.2408]], "relaxed_in": "r²SCAN", "before_relaxation": {"source": "a calculated one from the Materials Project", "space_group": "P2_13", "cell": {"a": 6.628}, "sites": [["Yb", "4a", 0.3342, 0.3342, 0.3342], ["Mg", "4a", 0.6586, 0.6586, 0.6586], ["Ni", "4a", 0.046, 0.046, 0.046], ["H", "4a", 0.9087, 0.9087, 0.9087], ["H", "12b", 0.0528, 0.5634, 0.2354]]}}, "values": {"formation_energy_eV_per_atom": -0.461, "energy_above_hull_meV_per_atom": 24, "cohesive_energy_eV_per_atom": 2.99, "band_gap_eV": 0.72, "gap_is_direct": false, "least_direct_gap_eV": 0.77, "density_g_per_cm3": 5.99, "volume_Å3_per_atom": 10.31, "magnetic_order": "none", "formation_energy_with_spin_orbit_eV_per_atom": -0.451, "band_gap_with_spin_orbit_eV": 0.38, "least_direct_gap_with_spin_orbit_eV": 0.4, "dimensions_of_bonding": 3, "is_polar": false, "nearest_neighbours_Å": {"Ni–H": 1.57, "Mg–H": 2.09, "Yb–H": 2.37}, "neighbours": {"Yb": "9 H (3 at 2.37, 3 at 2.47 and 3 at 2.72 Å) and 3 Ni at 2.99 Å", "Mg": "6 H (3 at 2.09 and 3 at 2.11 Å)", "Ni": "4 H (1 at 1.57 and 3 at 1.58 Å), 3 Mg at 2.49 Å and 3 Yb at 2.99 Å [NiH₄ tetrahedron]", "H1": "1 Ni at 1.57 Å and 3 Yb at 2.37 Å", "H2": "1 Ni at 1.58 Å, 2 Mg at 2.09 and 2.11 Å and 2 Yb at 2.47 and 2.72 Å"}, "shortest_distances_of_other_pairs_Å": {"Yb–Mg": 3.49}, "lowest_mixture_of_other_formulas": [{"formula": "Yb2NiH6", "space_group": "I4/mmm", "share_of_atoms": 0.643, "formation_energy_eV_per_atom": -0.619, "structure_is_by_analogy": true}, {"formula": "Mg2NiH4", "space_group": "C2/c", "share_of_atoms": 0.25, "formation_energy_eV_per_atom": -0.297, "structure_is_from": "the Materials Project"}, {"formula": "Mg2Ni", "space_group": "P6_222", "share_of_atoms": 0.107, "formation_energy_eV_per_atom": -0.123, "structure_is_from": "the Materials Project"}], "energy_above_that_mixture_meV_per_atom": 24}, "notes_on_the_results": {"notes": ["DFT reaches this structure both by itself and after a learned potential has taken the relaxation's first steps. No distortion of lower symmetry was looked for, except any that an order of spins or orbitals brings, so the crystal may be unstable against one.", "Through its 9 H, Yb shares a face with 1 Mg, edges with 6 Yb, 3 Mg and 3 Ni, and corners with 3 Mg and 3 Ni. Through its 6 H, Mg shares a face with 1 Yb, edges with 3 Yb and 3 Ni, and corners with 3 Yb and 6 Mg (Mg–H–Mg 155°). Through its 4 H, Ni shares edges with 3 Yb and 3 Mg, and corners with 3 Yb.", "The formation energy is relative to fcc Yb, hcp Mg, ferromagnetic fcc Ni and H₂ molecules.", "No moments survive from a start with parallel spins.", "The band gap is indirect, from M to a point near k = (0.44, 0, 0). The least direct gap lies at a point near k = (0.44, 0, 0). r²SCAN puts ytterbium's filled 4f states too high, so the real gap may be much wider than r²SCAN's. Here k is in the reciprocal axes of the conventional cell."]}, "run_times": {"relaxation_and_ground_state": ["Our DFT code, r²SCAN single point, 5 runs (28 atoms): from 21 s (128 k-points) to 50 s (32 k-points, spin-polarised) on 4 vCPUs (AMD EPYC), summing to 2.8 min.", "Our DFT code, r²SCAN relaxation (28 atoms, 5×5×5 k-mesh, 10 steps): 78 s on 16 vCPUs (AMD EPYC).", "Our DFT code, r²SCAN relaxation (28 atoms, 32 k-points, 5 steps): 38 s on 4 vCPUs (AMD EPYC).", "Our DFT code, r²SCAN single point with band energies (28 atoms, 5×5×5 k-mesh, bands at 35 k-points): 31 s on 16 vCPUs (AMD EPYC).", "Our DFT code, r²SCAN single point with band energies, 2 runs (28 atoms, 5×5×5 k-mesh): 42 s (bands at 7 k-points) and 46 s (bands at 10 k-points) on 4 vCPUs (AMD EPYC).", "Our DFT code, r²SCAN+SOC single point with band energies, 3 runs (28 atoms, 54 k-points): from 72 s (bands at 9 k-points) to 5.8 min (with a search for the band edges over many further k-points) on 16 vCPUs (AMD EPYC), summing to 8.2 min.", "Together these used 3.0 vCPU-hours."]}}